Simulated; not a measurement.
{"formula": "YAu3Si2", "space_group": "C2/m", "property": "orbital make-up of the electronic states", "method": {"name": "r²SCAN, with Löwdin's projections of the states", "program": "our DFT code", "known_error": "In our tests on 61 crystals, our DFT code and VASP agreed within 0.05 eV on a centre and 1 point on a share nine times in ten, but another choice of orbitals often changes a share by 10 to 60% of itself, and typically moves a centre by 0.1 eV, or by 0.3 for an early metal's d and 0.7 for a metal's p."}, "notes": ["Our DFT code projects the states on free atoms' orbitals, made orthogonal by Löwdin's method, and our own script averages over energy, so counts and shares are approximate.", "A shell's centre is the mean energy of the middle 80% of its filled states, over all its element's atoms, and its marks are the means around their 10% and 90% points. Its count includes its share of the bonds, so a formally empty shell has one too.", "Energies are from the Fermi level, and states are counted down to −12 eV, or −17 for Y 4d and Si 3p. A shell may have gaps between its marks, so its centre is a mean and needn't be a level. Weight in a distant band can pull a mark far out, and the centre too.", "Densities of states are of both spins, and are converged to about 5%, except beside narrow peaks and in dips. Those at the Fermi level are averaged over about 0.1 eV, so beside a steep edge they take in its tail.", "The rest of the states lies in shells that aren't named, such as most elements' outer s, or in no orbital, as between the atoms. Most metals' empty p shells aren't projected on, so their neighbours' counts and shares take in part of that weight.", "The d shell of Y is wide enough to take in part of the neighbours' states, so its weight in the filled states and at the Fermi level can be too high.", "These states are calculated without spin–orbit coupling, which would split Au 5d."], "values": {"filled_shells": {"Y 4d": {"electrons_per_atom": 2.1, "centre_eV": -3.03, "lower_mark_eV": -7.8, "upper_mark_eV": -0.4}, "Au 5d": {"electrons_per_atom": 9.6, "centre_eV": -5.32, "lower_mark_eV": -6.8, "upper_mark_eV": -3.5}, "Si 3p": {"electrons_per_atom": 3.2, "centre_eV": -3.92, "lower_mark_eV": -7.3, "upper_mark_eV": -0.7}}, "states_at_the_fermi_level_per_eV_per_atom": 0.32, "mean_states_per_eV_per_atom_in_ranges_from_the_fermi_level": {"−1.5 to 0 eV": 0.41, "−0.3 to 0 eV": 0.35, "0 to 0.3 eV": 0.28, "0 to 1.5 eV": 0.25}, "shares_at_the_fermi_level_percent": {"Si 3p": 41, "Y 4d": 25, "Au 5d": 16, "the rest": 18}, "states_at_the_fermi_level_per_eV_per_atom_of_its_element": {"Y 4d": 0.48, "Au 5d": 0.11, "Si 3p": 0.4}}, "structure": {"cell": {"a": 15.784, "b": 4.306, "c": 7.372, "beta": 115.23}, "sites": [["Y", "4i", 0.1479, 0, 0.0725], ["Au", "4i", 0.0453, 0, 0.3577], ["Au", "4i", 0.3185, 0, 0.6018], ["Au", "4i", 0.3681, 0, 0.2412], ["Si", "4i", 0.1891, 0, 0.6927], ["Si", "4i", 0.4914, 0, 0.8355]], "relaxed_in": "r²SCAN", "starting_structure": "a calculated one from the Alexandria database"}, "ground_state": {"method": "r²SCAN", "program": "our DFT code", "energy_above_hull_meV_per_atom": 27, "magnetic_order": "none"}, "notes_on_the_results": {"notes": ["Within 1.5 eV of the Fermi level the density of states, per eV and atom and averaged over about 0.1 eV, is highest (0.50) at −1.45 eV. Within 1.5 eV of the Fermi level it is lowest (0.21) at +0.95 eV."]}, "run_times": {"this_property": ["Our DFT code, r²SCAN single point with density of states (12 atoms, 486 k-points, 2,560-point k-mesh for the density of states): 96 s on 16 vCPUs (Intel Xeon)."]}}